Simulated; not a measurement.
{"formula": "CuSbAsO6", "space_group": "C2/c", "property": "band gap", "method": {"name": "HSE06, without phonons or spin–orbit coupling, but for the values that name the coupling", "program": "dft", "known_error": "In our tests on nine magnetic oxides of copper, HSE06's gap was always wider than the measured one, by 1.4 eV on average."}, "notes": ["HSE06's band edges were sought on its k-mesh, at points where the ground state's bands lie at or near their edges, and where its own levels pointed to a narrower gap. So a place that symmetry doesn't fix is usually taken from those bands, and is only rough.", "Excitations within a partly filled d shell can absorb light far below this gap.", "That is with the moments along c, and is only an estimate, since a magnet's band edges may be other states in the two methods.", "Coordinates of k are in the reciprocal axes of the conventional cell.", "The remaining notes are on the crystal's structure and ground state.", "r²SCAN can choose the wrong magnetic order, or give one to a crystal that really has none."], "caution": "The crystal's structure or ground state is in some doubt; see the notes after the results.", "structure": {"cell": {"a": 4.913, "b": 8.832, "c": 9.001, "beta": 90.98}, "sites": [["Cu", "4a", 0, 0, 0], ["Sb", "4e", 0, 0.3048, 0.25], ["As", "4e", 0, 0.6349, 0.25], ["O", "8f", 0.1507, 0.482, 0.3631], ["O", "8f", 0.1675, 0.2213, 0.862], ["O", "8f", 0.1917, 0.1447, 0.37]], "relaxed_in": "r²SCAN", "starting_structure": "a calculated one from the Alexandria database"}, "values": {"band_gap_eV": 3.6, "gap_type": "indirect", "valence_top_at": "zone-boundary point k = (0, 1, 0)", "conduction_bottom_at": "near k = (0.24, 0.41, −0.35)", "least_direct_gap_eV": 3.69, "least_direct_gap_at": "near k = (0.24, 0.41, −0.35)", "band_gap_with_spin_orbit_eV": 3.59, "sizes_of_the_largest_moments_within_atomic_spheres_μB": {"Cu": 0.8}}, "ground_state": {"method": "r²SCAN", "program": "dft", "energy_above_hull_meV_per_atom": 62, "band_gap_eV": 1.18, "band_gap_with_spin_orbit_eV": 1.17, "magnetic_order": "antiferromagnetic"}, "notes_on_the_results": {"notes": ["The gap with spin–orbit coupling is HSE06's, less the 0.01 eV that the coupling takes from the gap in r²SCAN on this structure.", "The remaining notes are on the crystal's structure and ground state.", "The crystal's relaxation began in space group P-31c with 18 atoms in the primitive cell, and didn't keep that symmetry.", "Against the structure on which the magnetic orders were first compared, the lowest one's relaxation strains the crystal by up to 2.1% and shifts atoms by up to 0.33 Å."]}, "run_times": {"this_property": ["HSE06 single point with band energies (18 atoms, 45 k-points, bands at 10 k-points, spin-polarised): 78 s on 16 vCPUs (AMD EPYC)."]}}